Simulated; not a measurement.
{"reaction": "LaF → La + F", "what": "Loss of F from lanthanum monofluoride as a radical, in the gas", "about": "Each species is calculated as one uncharged molecule in vacuum, in its lowest form found, whatever its form in a real solid, liquid or vapour. Molecules are chosen to fill series, and some have never been made.", "series": ["Loss of F from MF as a radical, in the gas", "Loss of X from LaX as a radical, in the gas", "Loss of F from LaFₙ as a radical, in the gas"], "method": {"program": "The DFT code, in Gaussian basis sets, with all electrons and scalar relativity (X2C).", "structures": "Shapes, conformers and spins were searched with the learned potential OrbMol-v2. The lowest few of each spin were then relaxed in PBE0-D3(BJ), which also gave the harmonic vibrations. That used x2c-TZVPPall on C and H, and the energies' basis on other atoms.", "energies": "Single points on those structures, each with a search for lower electronic states, in x2c-TZVPPall (quadruple zeta from K on) with added diffuse functions, and with no counterpoise correction. Open shells are unrestricted, and so is a singlet where that lowers it. Each species has the spin that is lowest in ωB97M-V, which is the main method. ωB97M(2) is a double hybrid. Its second-order term can fail badly for a partly filled d shell, above all in the first row.", "CCSD(T)": "On restricted Hartree–Fock orbitals, in x2c-TZVPPall, plus MP2's change on going to x2c-QZVPPall with added diffuse functions. Hf to Hg instead have cc-pwCVTZ-PP and cc-pwCVQZ-PP, with core potentials. The valence is correlated, with any shells just under it, and the rest is frozen. It isn't extrapolated to a complete basis.", "thermal_terms": "An ideal gas at 1 bar, of rigid rotors with PBE0-D3(BJ)'s unscaled harmonic vibrations. The entropy of modes under about 100 cm⁻¹ is damped by Grimme's formula. Only one conformer counts, so entropies and free energies of floppy molecules are rough. All the methods share these terms, and the spin–orbit shift.", "charges_and_bond_orders": "Intrinsic charges and spin populations come from the DFT code's own form of intrinsic atomic orbitals, and bond orders are Wiberg–Mayer indices in similar orbitals.", "spin_orbit_coupling": "Only degenerate radicals' first-order lowering is counted, from their PBE0 orbitals, or for a free atom from the DFT code's built-in PBE atom."}, "check_against_measurements": "This reaction counts as unchecked, as the check had too few cases like it. On 30 measured transition metals' bond enthalpies (nearly all to F, Cl or methyl, and none of them to Zr or Hf), ωB97M-V is off by a mean of 18 kJ/mol (4.8%), and passes the marks that were set beforehand.", "check_of_the_search": "Of 139 random reactions that were searched again, with 2.5 times the effort and other random starts, 0 of 263 species and 2 of 32 saddles came out over 4 kJ/mol lower. The largest fall in a barrier was 41 kJ/mol (13%). The reaction enthalpies moved by a mean of 0.1 kJ/mol (0.04%). That leaves out 1 whose repeat hadn't ended.", "doubts": ["La has a degenerate ground state, whose spin–orbit lowering (about 10 kJ/mol to first order) is treated only roughly, and may be missed in part or wholly. Every method shares that error.", "Some of these results are doubtful; see the notes after them."], "products_less_reactants": {"enthalpy_at_298_K_kJ_per_mol": {"ωB97M-V": 658.5, "PBE0-D3(BJ)": 643.3, "r²SCAN-D4": 657.2, "ωB97M(2)": 651.5, "CCSD(T)": 643.9}, "agreement": "The 5 values agree on its sign. They span 15 kJ/mol, or 2% of ωB97M-V's.", "its_parts_kJ_per_mol": {"ωB97M-V electronic energy": 670.3, "spin–orbit shift": -12.0, "PBE0-D3(BJ) zero-point energy": -3.3, "heating to 298 K": 3.6}, "PBE0-D3(BJ)_entropy_at_298_K_J_per_mol_K": 102, "ωB97M-V_Gibbs_energy_at_1_bar_kJ_per_mol": {"298 K": 628, "500 K": 607, "700 K": 585}, "D3(BJ)_dispersion's_part_of_PBE0's_value_kJ_per_mol": 1.6}, "the_broken_bond_in_PBE0-D3(BJ)": {"ligand": "F", "distances_Å": {"La–F": 2.025}, "bond_order": 1.07, "relaxed_force_constant_N_per_m": 309, "ligand's_intrinsic_charge_e": -0.42, "ligand's_Bader_charge_e": -0.74, "electronic_energy_to_part_the_unrelaxed_fragments_kJ_per_mol": 654, "their_relaxation_afterwards_kJ_per_mol": {"the rest": 0, "the ligand": 0}}, "ceilings_on_the_rate": {"method": "A rough ceiling, as no path was searched: the equilibrium constant, times the rate at which the two products would rejoin if every collision of hard spheres 5 Å across did so, and at most kT/h. A barrier to rejoining, a change of spin or the need to line up makes the real rate lower, perhaps by powers of ten. It's the forward rate alone, in the high-pressure limit, so a small molecule at a reactor's pressure can be far slower, and a surface far faster. The rates aren't checked against measurements, and an error of 10 kJ/mol changes one 8-fold at 300 °C. The methods share their entropies, whose error can be tenfold too, and isn't in the spread.", "200 °C": {"log10_of_the_rate_per_s": {"ωB97M-V": -57.3, "PBE0-D3(BJ)": -55.7, "r²SCAN-D4": -57.2, "ωB97M(2)": -56.6, "CCSD(T)": -55.7}, "spread_across_methods_in_powers_of_ten": 1.7, "in_ωB97M-V": {"set_by": "the products' parting", "ΔH_kJ_per_mol": 660, "log10_of_the_prefactor_of_exp(−ΔH/RT)_per_s": 15.6}}, "300 °C": {"log10_of_the_rate_per_s": {"ωB97M-V": -44.7, "PBE0-D3(BJ)": -43.3, "r²SCAN-D4": -44.5, "ωB97M(2)": -44.0, "CCSD(T)": -43.3}, "spread_across_methods_in_powers_of_ten": 1.4, "in_ωB97M-V": {"set_by": "the products' parting", "ΔH_kJ_per_mol": 661, "log10_of_the_prefactor_of_exp(−ΔH/RT)_per_s": 15.6}}, "400 °C": {"log10_of_the_rate_per_s": {"ωB97M-V": -35.7, "PBE0-D3(BJ)": -34.5, "r²SCAN-D4": -35.6, "ωB97M(2)": -35.2, "CCSD(T)": -34.6}, "spread_across_methods_in_powers_of_ten": 1.2, "in_ωB97M-V": {"set_by": "the products' parting", "ΔH_kJ_per_mol": 662, "log10_of_the_prefactor_of_exp(−ΔH/RT)_per_s": 15.7}}}, "species": [{"species": "LaF", "name": "lanthanum monofluoride", "formula": "FLa", "spin": "singlet", "⟨S²⟩_in_ωB97M-V": 0.199, "spins_tried": ["singlet", "triplet"], "electronic_energies_of_other_low_spins_over_this_one_kJ_per_mol": {"triplet": {"ωB97M-V": 20.4, "PBE0-D3(BJ)": 1.7, "r²SCAN-D4": -0.2, "ωB97M(2)": 21.0}}, "starts_relaxed": {"by the learned potential": 18, "by DFT, until clearly higher": 2}, "in_PBE0-D3(BJ)": {"bonds_to_the_centre": [{"ligand": "F", "count": 1, "distances_Å": {"La–F": 2.025}, "bond_order": 1.07, "relaxed_force_constant_N_per_m": 309, "ligand's_intrinsic_charge_e": -0.42}], "centre's_charge_e": {"intrinsic": 0.42, "Bader": 0.74}, "centre's_intrinsic_spin_population": 0.0, "dipole_moment_D": 2.22, "highest_filled_level_eV": -4.08, "orbital_gap_eV": 2.44, "zero_point_energy_kJ_per_mol": 3.3, "entropy_at_298_K_J_per_mol_K": 239, "strongest_harmonic_infrared_bands_[cm⁻¹,km/mol]": [[560, 158]], "atoms_Å": "La 0.000 0.000 0.000; F 0.031 0.741 1.884"}}, {"species": "La", "name": "lanthanum atom", "formula": "La", "spin": "doublet", "⟨S²⟩_in_ωB97M-V": 0.862, "spins_tried": ["doublet", "quartet"], "electronic_energies_of_other_low_spins_over_this_one_kJ_per_mol": {"quartet": {"ωB97M-V": 28.7, "PBE0-D3(BJ)": 1.3, "r²SCAN-D4": -3.1, "ωB97M(2)": 28.8}}, "in_PBE0-D3(BJ)": {"centre's_intrinsic_spin_population": 1.0, "dipole_moment_D": 0.0, "highest_filled_level_eV": -3.99, "orbital_gap_eV": 2.34, "zero_point_energy_kJ_per_mol": 0.0, "entropy_at_298_K_J_per_mol_K": 182, "atoms_Å": "La 0.000 0.000 0.000"}}, {"species": "F", "name": "fluorine atom", "formula": "F", "smiles": "[F]", "spin": "doublet", "⟨S²⟩_in_ωB97M-V": 0.752}], "notes_on_the_results": {"doubts": ["In ωB97M-V, LaF is a mixture of spins (⟨S²⟩ is 0.20, against 0.00 for a pure singlet), and its energy isn't corrected for that.", "In ωB97M-V, La is a mixture of spins (⟨S²⟩ is 0.86, against 0.75 for a pure doublet), and its energy isn't corrected for that.", "The methods disagree on the spin of La: the quartet is lower in r²SCAN-D4. Every value is for the doublet."]}, "run_times": ["search over shapes, conformers and spins, with the learned potential OrbMol-v2 (2 atoms): 14 s on 4 vCPUs (AMD EPYC).", "PBE0-D3(BJ) relaxations and vibrations, in the DFT code, 3 runs (1 to 2 atoms): 4 to 271 s each on 4 vCPUs (AMD EPYC).", "single points in four functionals, with PBE0's charges and bond orders, in the DFT code, 5 runs (1 to 2 atoms): 3 to 313 s each on 4 vCPUs (AMD EPYC).", "PBE0 single points without and with spin–orbit coupling, in the DFT code, 3 runs (1 to 2 atoms): 3 to 35 s each on 4 vCPUs (AMD EPYC).", "CCSD(T) in a triple-zeta basis, and MP2 in a quadruple-zeta one, in the DFT code, 3 runs (1 to 2 atoms): 4 to 52 s each on 4 vCPUs (AMD EPYC).", "PBE0-D3(BJ) single points of the two unrelaxed fragments, in the DFT code (1 atoms): 14 s on 4 vCPUs (AMD EPYC)."]}